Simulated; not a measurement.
{"formula": "NaCe(CO3)2", "space_group": "Pmc2_1", "property": "relaxed structure and formation energy", "method": {"name": "r²SCAN+U (U = 1 eV on Ce)", "program": "dft", "known_error": "On oxides and halides of Ce and uranium in our tests, it missed measured formation enthalpies by 0.04 eV per atom on average."}, "notes": ["A learned potential took the relaxation's first steps, and DFT finished it. No distortion of lower symmetry was looked for, except any that an order of spins or orbitals brings, so the crystal may be unstable against one.", "The hull is built from a list of measured and predicted phases of these elements, in the same method. Most of those were relaxed by a learned potential and then loosely by DFT, which in a few left the potential's cell as it was.", "The energies of the metals with a U, and of O₂, F₂ and Cl₂, each have a shift that is fitted to measured formation enthalpies.", "A label such as C1 counts that element's sites, in the structure's order.", "The formation energy is relative to bcc Na, Ce's fitted energy, graphite and O₂'s fitted energy.", "Our list of phases has no other structure of this formula, so none was compared.", "The relaxed crystal is itself among the listed phases, one from the Materials Project.", "The electrons with a U may settle in several states, and this is the lowest that a search found in this cell. The moment on Ce is the spin alone, without the orbital moment, which opposes the spin and is usually larger.", "In our tests on UO₂, CeO₂ and CeF₃, the gap in r²SCAN+U was about 1 to 3 eV too narrow (against the measured gaps in Chen and Kaltsoyannis, J. Phys. Chem. C 126, 11426, 2022; Lukens et al., Chemical Science, 2023; and Itoh et al., Journal of Luminescence, 2009).", "r²SCAN+U can choose the wrong magnetic order, or give one to a crystal that really has none."], "caution": "Some of these results are doubtful; see the notes after them.", "values": {"formation_energy_eV_per_atom": -2.39, "energy_above_hull_meV_per_atom": 0, "band_gap_eV": 1.97, "gap_is_direct": true, "least_direct_gap_eV": 1.97, "density_g_per_cm3": 4.0, "volume_Å3_per_atom": 11.76, "magnetic_order": "ferromagnetic", "kind_of_order_is_decided_in_this_method": false, "net_moment_μB_per_formula_unit": 1.0, "dimensions_of_bonding": 3, "is_polar": true, "nearest_neighbours_Å": {"C–O": 1.28, "Na–O": 2.31, "Ce–O": 2.51}, "neighbours": {"Na": "7 O at 2.31 to 2.56 Å", "Ce": "10 O at 2.51 to 2.65 Å", "C1 and C2": "3 O at 1.28 to 1.29 Å", "O1 and O3": "1 C at 1.28 to 1.29 Å, 1 Na at 2.55 to 2.56 Å and 2 Ce at 2.53 to 2.65 Å", "O2": "1 C at 1.29 Å and 2 Ce at 2.51 and 2.61 Å", "O4": "1 C at 1.28 Å, 2 Na at 2.31 and 2.33 Å and 1 Ce at 2.55 Å"}, "shortest_distances_of_other_pairs_Å": {"Na–C": 2.86, "Ce–C": 2.95, "Na–Na": 3.57, "Na–Ce": 3.86, "Ce–Ce": 3.96}, "lowest_mixture_of_other_formulas": [{"formula": "Na4Ce2(CO3)5", "space_group": "Pna2_1", "share_of_atoms": 0.65, "formation_energy_eV_per_atom": -2.295}, {"formula": "Ce2(CO3)3", "space_group": "I2_13", "share_of_atoms": 0.35, "formation_energy_eV_per_atom": -2.525, "structure_is_by_analogy": true}], "energy_above_that_mixture_meV_per_atom": -14}, "structure": {"cell": {"a": 5.15, "b": 6.409, "c": 7.125}, "sites": [["Na", "2a", 0, 0.0226, 0], ["Ce", "2b", 0.5, 0.3645, 0.2964], ["C", "2a", 0, 0.4677, 0.9689], ["C", "2b", 0.5, 0.0865, 0.7161], ["O", "2a", 0, 0.3553, 0.3853], ["O", "2b", 0.5, 0.2688, 0.6386], ["O", "4c", 0.2185, 0.3788, 0.0052], ["O", "4c", 0.2876, 0.009, 0.2528]], "relaxed_in": "r²SCAN+U (U = 1 eV on Ce)", "before_relaxation": {"source": "a calculated one from the Materials Project", "space_group": "Pmc2_1", "cell": {"a": 5.2, "b": 6.449, "c": 7.199}, "sites": [["Na", "2a", 0, 0.0176, 0], ["Ce", "2b", 0.5, 0.3696, 0.2983], ["C", "2a", 0, 0.464, 0.9704], ["C", "2b", 0.5, 0.0808, 0.7153], ["O", "2a", 0, 0.3586, 0.3875], ["O", "2b", 0.5, 0.2634, 0.6375], ["O", "4c", 0.2191, 0.3749, 0.0062], ["O", "4c", 0.2879, 0.0157, 0.2526]]}}, "notes_on_the_results": {"notes": ["The lowest orders that were compared lie within 1 meV per magnetic atom of each other, so in this method the crystal would order only below about 10 K, if at all, unless other pairs of spins couple more strongly.", "Through its 7 O, Na shares edges with 2 Na, 4 Ce and 1 C, and corners with 2 Ce and 5 C. Through its 10 O, Ce shares faces with 2 Ce, edges with 4 Na and 3 C, and corners with 2 Na, 2 Ce and 4 C. Through its 3 O, C1 shares edges with 1 Na and 2 Ce, and corners with 1 Na and 2 Ce. Through its 3 O, C2 shares an edge with 1 Ce, and corners with 4 Na and 2 Ce.", "The magnetic order is undecided, since the lowest states are too close to rank with confidence.", "The gap depends on the order: in r²SCAN+U and on the same k-points, another state, with opposed spins and no net moment, has a gap that is 0.06 eV wider.", "Occupations of the f shells' natural orbitals, out of 1 for each spin, with U = 1 eV on Ce: Ce, majority 1.00, 0.03, 0.02 × 2, 0.01 × 3 and minority 0.03, 0.01 × 5, 0.00.", "The band gap is direct, at the zone-boundary point k = (0, 0.5, 0). Both edges of the gap belong to the majority spin. The valence bands are as high at the zone-boundary point k = (0.5, 0.5, 0), to within 0.01 eV. Here k is in the reciprocal axes of the conventional cell."]}, "run_times": {"relaxation_and_ground_state": ["r²SCAN+U single point, 16 runs: from 22 s (20 atoms, 24 k-points, light settings) to 2.1 min (20 atoms, 48 k-points, spin-polarised) on 4 vCPUs (Intel Xeon), summing to 16 min.", "r²SCAN+U single point, 4 runs (spin-polarised): from 12 s (40 atoms, 16 k-points, light settings) to 1.7 min (20 atoms, 160 k-points) on 16 vCPUs, summing to 4.0 min.", "r²SCAN+U search for the lowest filling of the orbitals, 2 runs (20 atoms, 12 k-points, spin-polarised, light settings): 42 s to 2.1 min each on 4 vCPUs (Intel Xeon).", "r²SCAN+U relaxation (20 atoms, 48 k-points, spin-polarised, 9 steps): 2.9 min on 16 vCPUs (Intel Xeon).", "r²SCAN+U single point with band energies, 2 runs (20 atoms, 160 k-points, spin-polarised): 28 s (bands at 23 k-points) and 39 s (bands at 73 k-points) on 16 vCPUs (AMD EPYC).", "Together these used 3.4 vCPU-hours."]}}